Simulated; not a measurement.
{"material": "Ni(111) on Sr-ended SrMoO₃(001) (cubic perovskite structure)", "family": "metal films on ceramics with which they would react", "design": {"metal": "Ni(111)", "substrate": "SrMoO3(001):Sr"}, "interface": "Ni(111) on Sr-ended SrMoO₃(001) (cubic perovskite structure)", "metal_structure": "fcc", "model": "A clean film on a clean face, at 0 K. It is strained to a common cell with at least six of its atoms to a layer, and never to a smaller one or a multiple of that, even where the two lattices match, so it usually meets the face at many different sites. The work of adhesion is the work to part them, or twice the metal's surface energy if that is less. The contact angle follows from it by the Young–Dupré equation.", "method": "r²SCAN+rVV10 with PAW at 450 eV, in the DFT code. The learned potential PET-MAD searched for the face's reconstruction and the film's placing, and DFT relaxed the lowest that it found, with the ceramic's lower half held and the film's outer layers rigid. There is no dipole correction. Each material's crystal and surface energy, and an insulator's band edges, were calculated once beforehand, and aren't among this design's timed runs.", "check_against_measurements": {"summary": "This method failed its check. On 45 pairs that would react, changes in the work of adhesion were 1.3 J/m² from those of liquid drops, mostly read at second hand, where 0.45 was allowed and predicting none gives 0.94. Under half of the large changes had the right sign. The drops' works were divided by 0.78, for temperature. A real drop lies on the products of its reaction, while this film lies on the unreacted crystal. The angle was not scored, and the height and any barrier are unchecked.", "properties": {}}, "known_limit": "There is no Hubbard U, and no spin unless the metal is a magnet, so the oxide's metal ions at the cut face may be poorly described.", "warnings": ["This face's ending names its highest atoms, or an ionic crystal's highest cation, which needn't make up its whole outer plane.", "The pair was screened for reactions by a potential with no spin, which can miss this metal's."], "caution": "Some of these results are doubtful; see the notes after them.", "work_of_adhesion_J_per_m2": 1.36, "work_to_part_J_per_m2": 1.36, "work_to_part_before_sides_relax_J_per_m2": 1.82, "work_to_part_by_PET_MAD_J_per_m2": 1.19, "given_back_as_sides_relax_J_per_m2": {"film": 0.01, "ceramic": 0.45}, "contact_angle_degrees": 117, "metal_surface_energy_J_per_m2": 2.47, "ceramic_surface_energy_mean_of_both_faces_J_per_m2": 1.56, "first_layer_above_highest_ceramic_atom_angstrom": 2.88, "first_layer_to_nearest_ceramic_atom": {"Ni–Sr": {"least_angstrom": 2.96, "mean_angstrom": 3.33, "film_atoms": 15, "film_atoms_near_the_least": 10, "near_means_within_angstrom": 0.35}, "Ni–O": {"least_angstrom": 3.01, "mean_angstrom": 3.46, "film_atoms": 15, "film_atoms_near_the_least": 6, "near_means_within_angstrom": 0.35}, "Ni–Mo": {"least_angstrom": 4.9, "mean_angstrom": 5.2, "film_atoms": 15, "film_atoms_near_the_least": 10, "near_means_within_angstrom": 0.35}}, "in_the_top_angstrom_of_a_cell_of_the_bare_face": "1 O and 1 Sr", "area_angstrom2": 78.4, "film_principal_strains": [0.022, -0.0165], "angle_as_laid_between_film_shortest_in_plane_bond_and_face_shortest_repeat_degrees": 12.5, "k_mesh": [3, 3, 1], "crystals": ["SrMoO₃ is indexed in Pm-3m, with a = 3.961 Å, as DFT relaxed it. It started from the Materials Project's entry mp-18747, which PET-MAD relaxed first."], "structure_relaxed_by_PET_MAD": {"cell_angstrom": [[3.961, 7.922, 0.0], [-7.922, 3.961, 0.0], [0.0, 0.0, 29.801]], "elements": ["Sr", "Sr", "Sr", "Sr", "Sr", "O", "O", "O", "O", "O", "Mo", "Mo", "Mo", "Mo", "Mo", "O", "O", "O", "O", "O", "O", "O", "O", "O", "O", "Sr", "Sr", "Sr", "Sr", "Sr", "O", "O", "O", "O", "O", "Mo", "Mo", "Mo", "Mo", "Mo", "O", "O", "O", "O", "O", "O", "O", "O", "O", "O", "Sr", "Sr", "Sr", "Sr", "Sr", "O", "O", "O", "O", "O", "Mo", "Mo", "Mo", "Mo", "Mo", "O", "O", "O", "O", "O", "O", "O", "O", "O", "O", "Ni", "Ni", "Ni", "Ni", "Ni", "Ni", "Ni", "Ni", "Ni", "Ni", "Ni", "Ni", "Ni", "Ni", "Ni", "Ni", "Ni", "Ni", "Ni", "Ni", "Ni", "Ni", "Ni", "Ni", "Ni", "Ni", "Ni", "Ni", "Ni", "Ni", "Ni", "Ni", "Ni", "Ni", "Ni", "Ni", "Ni", "Ni", "Ni", "Ni", "Ni", "Ni", "Ni", "Ni", "Ni", "Ni", "Ni", "Ni", "Ni", "Ni", "Ni", "Ni", "Ni", "Ni", "Ni", "Ni", "Ni", "Ni", "Ni", "Ni"], "positions_angstrom": [[-1.965, 1.983, 15.5], [-2.013, 5.882, 15.5], [-1.918, 9.852, 15.558], [-5.96, 5.942, 15.524], [1.929, 5.975, 15.561], [-3.927, 3.967, 15.286], [-3.966, 7.885, 15.303], [3.937, 7.984, 15.299], [-0.016, 3.967, 15.285], [0.034, 7.95, 15.302], [-3.962, 3.962, 13.407], [-3.96, 7.931, 13.434], [3.964, 7.923, 13.427], [0.004, 3.97, 13.406], [0.003, 7.927, 13.413], [-1.977, 3.971, 13.344], [-1.977, 7.93, 13.383], [-5.939, 3.968, 13.38], [1.984, 3.968, 13.366], [1.985, 7.929, 13.349], [0.005, 9.906, 13.357], [-3.956, 5.944, 13.347], [-3.956, 9.907, 13.397], [0.007, 1.988, 13.343], [0.005, 5.95, 13.371], [-1.98, 1.977, 11.414], [-1.988, 5.946, 11.415], [-1.988, 9.9, 11.413], [-5.944, 5.942, 11.419], [1.984, 5.943, 11.415], [-3.969, 3.961, 11.406], [-3.956, 7.94, 11.417], [0.009, -0.01, 11.414], [0.007, 3.973, 11.406], [-0.006, 7.923, 11.411], [-3.961, 3.961, 9.437], [-3.961, 7.922, 9.437], [0.0, 0.0, 9.437], [-0.0, 3.961, 9.437], [-0.0, 7.922, 9.437], [-1.98, 3.961, 9.437], [-1.98, 7.922, 9.437], [-5.941, 3.961, 9.437], [1.98, 3.961, 9.437], [1.98, 7.922, 9.437], [-3.961, 1.98, 9.437], [-3.961, 5.941, 9.437], [-3.961, 9.902, 9.437], [-0.0, 1.98, 9.437], [0.0, 5.941, 9.437], [-1.98, 1.98, 7.331], [-1.98, 5.941, 7.331], [-1.98, 9.902, 7.331], [-5.941, 5.941, 7.331], [1.981, 5.941, 7.331], [-3.96, 3.96, 7.475], [-3.96, 7.921, 7.475], [-3.96, 11.882, 7.475], [0.001, 3.96, 7.475], [0.001, 7.921, 7.475], [-3.96, 3.961, 5.55], [-3.96, 7.922, 5.55], [-7.921, 3.961, 5.55], [0.0, 3.961, 5.55], [0.0, 7.922, 5.55], [-1.98, 3.96, 5.5], [-1.98, 7.921, 5.5], [-5.941, 3.96, 5.5], [-5.941, 7.921, 5.5], [1.981, 7.921, 5.5], [0.0, 9.902, 5.501], [-3.961, 5.941, 5.501], [-3.961, 9.902, 5.501], [0.0, 1.98, 5.501], [0.0, 5.941, 5.501], [-5.562, 12.658, 18.358], [-6.084, 10.289, 18.417], [-2.642, 15.828, 18.329], [-3.199, 13.46, 18.36], [-7.425, 14.252, 18.337], [-7.935, 11.87, 18.263], [-8.444, 9.494, 18.337], [-5.034, 15.045, 18.336], [-9.269, 15.839, 18.332], [-9.78, 13.461, 18.416], [-10.302, 11.089, 18.351], [-6.877, 16.621, 18.336], [-3.718, 11.076, 18.304], [-12.152, 12.662, 18.3], [-8.711, 18.206, 18.36], [-4.583, 13.676, 20.33], [-5.096, 11.302, 20.339], [-5.628, 8.906, 20.324], [-2.2, 14.461, 20.323], [-6.423, 15.253, 20.319], [-6.965, 12.874, 20.306], [-7.493, 10.508, 20.328], [-4.043, 16.048, 20.32], [-8.273, 16.84, 20.324], [-8.798, 14.474, 20.34], [-9.322, 12.083, 20.328], [-5.897, 17.626, 20.314], [-10.651, 16.043, 20.314], [-11.197, 13.672, 20.321], [-11.701, 11.297, 20.325], [-3.594, 14.685, 22.3], [-4.123, 12.308, 22.3], [-4.651, 9.932, 22.3], [-5.179, 7.555, 22.3], [-5.443, 16.269, 22.3], [-5.971, 13.893, 22.3], [-6.499, 11.516, 22.3], [-7.027, 9.139, 22.3], [-7.291, 17.854, 22.3], [-7.82, 15.477, 22.3], [-8.348, 13.1, 22.3], [-8.876, 10.724, 22.3], [-9.668, 17.061, 22.3], [-10.196, 14.685, 22.3], [-10.724, 12.308, 22.3], [-5.531, 12.572, 24.301], [-6.059, 10.196, 24.301], [-2.626, 15.741, 24.301], [-3.154, 13.364, 24.301], [-7.379, 14.157, 24.301], [-7.908, 11.78, 24.301], [-8.436, 9.404, 24.301], [-5.003, 14.949, 24.301], [-9.228, 15.741, 24.301], [-9.756, 13.364, 24.301], [-10.284, 10.988, 24.301], [-6.851, 16.533, 24.301], [-3.682, 10.988, 24.301], [-12.132, 12.572, 24.301], [-8.7, 18.118, 24.301]]}, "structure_relaxed_by_DFT": {"cell_angstrom": [[3.961, 7.922, 0.0], [-7.922, 3.961, 0.0], [0.0, 0.0, 29.801]], "elements": ["Sr", "Sr", "Sr", "Sr", "Sr", "O", "O", "O", "O", "O", "Mo", "Mo", "Mo", "Mo", "Mo", "O", "O", "O", "O", "O", "O", "O", "O", "O", "O", "Sr", "Sr", "Sr", "Sr", "Sr", "O", "O", "O", "O", "O", "Mo", "Mo", "Mo", "Mo", "Mo", "O", "O", "O", "O", "O", "O", "O", "O", "O", "O", "Sr", "Sr", "Sr", "Sr", "Sr", "O", "O", "O", "O", "O", "Mo", "Mo", "Mo", "Mo", "Mo", "O", "O", "O", "O", "O", "O", "O", "O", "O", "O", "Ni", "Ni", "Ni", "Ni", "Ni", "Ni", "Ni", "Ni", "Ni", "Ni", "Ni", "Ni", "Ni", "Ni", "Ni", "Ni", "Ni", "Ni", "Ni", "Ni", "Ni", "Ni", "Ni", "Ni", "Ni", "Ni", "Ni", "Ni", "Ni", "Ni", "Ni", "Ni", "Ni", "Ni", "Ni", "Ni", "Ni", "Ni", "Ni", "Ni", "Ni", "Ni", "Ni", "Ni", "Ni", "Ni", "Ni", "Ni", "Ni", "Ni", "Ni", "Ni", "Ni", "Ni", "Ni", "Ni", "Ni", "Ni", "Ni", "Ni"], "positions_angstrom": [[-2.029, 1.942, 15.446], [-1.928, 5.92, 15.451], [-1.98, 9.923, 15.477], [-5.934, 5.96, 15.458], [1.953, 5.947, 15.483], [-4.03, 3.895, 15.314], [-4.09, 7.992, 15.269], [3.995, 7.802, 15.296], [0.117, 4.086, 15.307], [0.042, 7.913, 15.303], [-3.958, 3.96, 13.425], [-3.959, 7.923, 13.414], [3.965, 7.918, 13.423], [-0.004, 3.957, 13.425], [-0.008, 7.92, 13.412], [-1.975, 3.95, 13.436], [-1.996, 7.92, 13.414], [-5.943, 3.979, 13.318], [1.978, 3.942, 13.258], [1.991, 7.925, 13.352], [-0.008, 9.898, 13.338], [-3.94, 5.941, 13.406], [-3.954, 9.893, 13.272], [-0.012, 1.981, 13.447], [-0.01, 5.95, 13.309], [-1.982, 1.973, 11.412], [-1.977, 5.937, 11.406], [-1.977, 9.912, 11.417], [-5.942, 5.943, 11.416], [1.978, 5.94, 11.429], [-3.935, 3.976, 11.408], [-3.93, 7.888, 11.406], [-0.005, 0.036, 11.399], [-0.04, 3.932, 11.403], [-0.016, 7.928, 11.401], [-3.961, 3.961, 9.437], [-3.961, 7.922, 9.437], [0.0, 0.0, 9.437], [0.0, 3.961, 9.437], [0.0, 7.922, 9.437], [-1.98, 3.961, 9.437], [-1.98, 7.922, 9.437], [-5.941, 3.961, 9.437], [1.98, 3.961, 9.437], [1.98, 7.922, 9.437], [-3.961, 1.98, 9.437], [-3.961, 5.941, 9.437], [-3.961, 9.902, 9.437], [0.0, 1.98, 9.437], [0.0, 5.941, 9.437], [-1.98, 1.98, 7.331], [-1.98, 5.941, 7.331], [-1.98, 9.902, 7.331], [-5.941, 5.941, 7.331], [1.981, 5.941, 7.331], [-3.96, 3.96, 7.475], [-3.96, 7.921, 7.475], [-3.96, 11.882, 7.475], [0.001, 3.96, 7.475], [0.001, 7.921, 7.475], [-3.96, 3.961, 5.55], [-3.96, 7.922, 5.55], [-7.921, 3.961, 5.55], [0.0, 3.961, 5.55], [0.0, 7.922, 5.55], [-1.98, 3.96, 5.5], [-1.98, 7.921, 5.5], [-5.941, 3.96, 5.5], [-5.941, 7.921, 5.5], [1.981, 7.921, 5.5], [0.0, 9.902, 5.501], [-3.961, 5.941, 5.501], [-3.961, 9.902, 5.501], [0.0, 1.98, 5.501], [0.0, 5.941, 5.501], [-5.55, 12.647, 18.379], [-6.082, 10.276, 18.415], [-2.645, 15.816, 18.36], [-3.184, 13.444, 18.374], [-7.409, 14.236, 18.376], [-7.931, 11.855, 18.316], [-8.458, 9.48, 18.373], [-5.029, 15.022, 18.359], [-9.252, 15.816, 18.364], [-9.776, 13.44, 18.408], [-10.306, 11.067, 18.371], [-6.873, 16.609, 18.356], [-3.71, 11.066, 18.349], [-12.154, 12.647, 18.346], [-8.722, 18.191, 18.379], [-4.576, 13.674, 20.362], [-5.097, 11.298, 20.372], [-5.628, 8.91, 20.356], [-2.198, 14.462, 20.357], [-6.421, 15.255, 20.355], [-6.956, 12.873, 20.349], [-7.486, 10.504, 20.36], [-4.046, 16.045, 20.364], [-8.269, 16.838, 20.362], [-8.797, 14.467, 20.37], [-9.321, 12.082, 20.359], [-5.897, 17.629, 20.353], [-10.648, 16.045, 20.354], [-11.184, 13.671, 20.353], [-11.703, 11.295, 20.365], [-3.596, 14.695, 22.361], [-4.124, 12.318, 22.361], [-4.652, 9.942, 22.361], [-5.18, 7.565, 22.361], [-5.445, 16.279, 22.361], [-5.973, 13.903, 22.361], [-6.501, 11.526, 22.361], [-7.029, 9.149, 22.361], [-7.293, 17.864, 22.361], [-7.821, 15.487, 22.361], [-8.349, 13.11, 22.361], [-8.877, 10.734, 22.361], [-9.67, 17.071, 22.361], [-10.198, 14.695, 22.361], [-10.726, 12.318, 22.361], [-5.533, 12.582, 24.363], [-6.061, 10.206, 24.363], [-2.628, 15.751, 24.363], [-3.156, 13.374, 24.363], [-7.381, 14.167, 24.363], [-7.909, 11.79, 24.363], [-8.437, 9.414, 24.363], [-5.004, 14.959, 24.363], [-9.23, 15.751, 24.363], [-9.758, 13.374, 24.363], [-10.286, 10.998, 24.363], [-6.853, 16.543, 24.363], [-3.684, 10.998, 24.363], [-12.134, 12.582, 24.363], [-8.701, 18.128, 24.363]]}, "notes_on_the_results": {"warnings": ["Some of the ceramic's atoms have moments in the joined cell, so its bare slab was relaxed with spin too, from those moments. That lowered it by 0.25 J/m², with moments that ended at up to 0.84 μB. The work to part allows for this, though only roughly, since the two cells' moments needn't be arranged alike. The ceramic's surface energy doesn't.", "By PET-MAD's energies of known phases, these two would react, by 0.03 eV an atom. This is their contact before any new phase has grown."]}, "run_times": ["search of a film's placings with PET-MAD (135 atoms): 170 s on 16 vCPUs (AMD EPYC).", "r²SCAN+rVV10 relaxation of a slab (135 atoms): 1,380 s on 60 vCPUs (Intel Xeon).", "r²SCAN+rVV10 relaxation of a slab, 5 runs (60 to 75 atoms): 127 to 1,663 s each on 16 vCPUs (Intel Xeon)."]}